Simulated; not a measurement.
{"formula": "Sc2RhSi2", "space_group": "P4/mbm", "property": "relaxed structure and formation energy", "method": {"name": "r²SCAN", "program": "dft", "known_error": "On alloys and other crystals with few anions or none in our tests, it missed measured formation enthalpies by 0.05 eV per atom and volumes by 1.5% on average. Its competing phases and elements may have used any of our builds. Put on one zero, their energies agreed within 0.13 meV per atom in nine of ten, but about one magnetic run in fifty ended in another state."}, "notes": ["A learned potential took the relaxation's first steps, and DFT finished it. No distortion of lower symmetry was looked for, except any that an order of spins or orbitals brings, so the crystal may be unstable against one.", "The hull is built from a list of measured and predicted phases of these elements, in the same method. Most of those were relaxed by a learned potential and then loosely by DFT, which in a few left the potential's cell as it was.", "In our tests the cohesive energies of 22 transition metals missed by 0.4 eV per atom on average, and a compound carries its elements' errors in proportion.", "The states at the Fermi level are averaged over about 0.1 eV.", "The formation energy is relative to hcp Sc (ferromagnetic in r²SCAN, unlike the real metal; the moments lower that metal by about 40 meV per Sc atom), fcc Rh and diamond Si."], "structure": {"cell": {"a": 6.316, "c": 4.151}, "sites": [["Sc", "4g", 0.1717, 0.6717, 0], ["Rh", "2b", 0, 0, 0.5], ["Si", "4h", 0.3648, 0.8648, 0.5]], "relaxed_in": "r²SCAN", "before_relaxation": {"source": "a calculated one from the Alexandria database", "space_group": "P4/mbm", "cell": {"a": 6.348, "c": 4.145}, "sites": [["Sc", "4g", 0.1714, 0.6714, 0], ["Rh", "2b", 0, 0, 0.5], ["Si", "4h", 0.3651, 0.8651, 0.5]]}}, "values": {"formation_energy_eV_per_atom": -1.041, "energy_above_hull_meV_per_atom": 20, "cohesive_energy_eV_per_atom": 5.61, "band_gap_eV": 0.0, "states_at_fermi_level_per_eV_per_atom": 0.57, "unenhanced_sommerfeld_coefficient_mJ_per_K2_per_mol_of_atoms": 1.34, "density_g_per_cm3": 4.99, "volume_Å3_per_atom": 16.56, "magnetic_order": "none", "dimensions_of_bonding": 3, "is_polar": false, "nearest_neighbours_Å": {"Si–Si": 2.41, "Rh–Si": 2.46, "Sc–Si": 2.7}, "neighbours": {"Sc": "6 Si (2 at 2.70 and 4 at 2.85 Å), 5 Sc (1 at 3.07 and 4 at 3.31 Å) and 4 Rh at 3.13 Å", "Rh": "4 Si at 2.46 Å and 8 Sc at 3.13 Å [cuboctahedron]", "Si": "1 Si at 2.41 Å, 2 Rh at 2.46 Å and 6 Sc (2 at 2.70 and 4 at 2.85 Å)"}, "lowest_mixture_of_other_formulas": [{"formula": "Sc3RhSi3", "space_group": "Pnma", "share_of_atoms": 0.7, "formation_energy_eV_per_atom": -1.013, "structure_is_from": "the Materials Project"}, {"formula": "ScRhSi", "space_group": "Pnma", "share_of_atoms": 0.3, "formation_energy_eV_per_atom": -1.174, "structure_is_from": "the Materials Project"}], "energy_above_that_mixture_meV_per_atom": 20}, "notes_on_the_results": {"notes": ["Another structure of this formula, one built by analogy with a form of Sc₂CoSi₂, in space group C2/m, lies 2 meV per atom below the crystal, which counts as a tie, and its volume is about 3% larger.", "The relaxed crystal is itself among the listed phases, one built by analogy with a form of Y₂MgSi₂.", "No lower state came from starting with parallel or opposed spins."]}, "run_times": {"relaxation_and_ground_state": ["The learned potential PET-MAD, first guess at the structure, which DFT may not use (10 atoms): 15 s on 4 vCPUs (AMD EPYC).", "r²SCAN single point, 10 runs: from 8 s (10 atoms, 192 k-points, light settings) to 27 s (20 atoms, 96 k-points, spin-polarised, light settings) on 4 vCPUs (AMD EPYC), summing to 2.5 min.", "r²SCAN single point (20 atoms, 96 k-points, spin-polarised, light settings): 15 s on 16 vCPUs (Intel Xeon).", "r²SCAN relaxation (10 atoms, 216 k-points, 5 steps): 17 s on 4 vCPUs (AMD EPYC).", "r²SCAN single point with band energies (10 atoms, 300 k-points, bands at 153 k-points): 7 s on 16 vCPUs (AMD EPYC).", "Together these used 18 vCPU-minutes."]}}